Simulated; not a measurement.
{"formula": "MoO3", "space_group": "P2_1/m", "property": "point defect", "of": {"defect": "interstitial Mo"}, "method": {"name": "HSE06 supercell at one k-point, with the atoms relaxed from where r²SCAN+rVV10 left them after a search in PBEsol, and corrected for its size", "program": "VASP 6.6.1, with our DFT code for the band gap and the permittivities, and pydefect 0.10.1 for the correction", "known_error": "This sort of defect wasn't checked systematically, but donors' levels deeper than 0.1 eV were 0.3 eV from measured ones on average, and anion vacancies' 0.5 eV; those tests had no relaxation in the hybrid."}, "notes": ["Charges from +6 to −2 were calculated, in a supercell of 72 atoms whose images lie 9.6 Å apart. There, at one mean-value k-point, away from Γ, VASP relaxed 51 defect structures with PBEsol, and then, with r²SCAN+rVV10, the best at each charge that the defect held. A relaxation stops, often at its first step in the second functional, once it is predicted to gain under 4 meV more in the first or 8 meV in the second, and that gain is counted. One that runs out of steps may have up to 50 meV left. The size correction (after Kumagai and Oba) uses a static permittivity of 6 to 29 by axis.", "Each charge's spin was chosen in PBEsol, at a k-point that splits degenerate levels, so a higher one may be the true one. Only its likeliest places were calculated, so a lower one may have been missed. Only the nearest neighbours are listed, so longer bonds may be left out.", "In such a compound of Mo, HSE06's gap may be too wide as well as too narrow, and the levels' depths err with it.", "The remaining notes are on the crystal's structure and ground state.", "The gap in r²SCAN+rVV10 is typically 20 to 30% too narrow, by our tests."], "caution": "Some of these results are doubtful; see the notes after them.", "values": {"host_band_gap_eV": 3.54, "stable_charges": null, "transition_levels": [{"charges": "+6/+5", "above_valence_band_eV": null, "below_conduction_band_eV": null}, {"charges": "+5/+4", "above_valence_band_eV": null, "below_conduction_band_eV": null}, {"charges": "+4/+3", "above_valence_band_eV": null, "below_conduction_band_eV": null}, {"charges": "+3/+1", "above_valence_band_eV": null, "below_conduction_band_eV": null}, {"charges": "+1/-1", "above_valence_band_eV": null, "below_conduction_band_eV": null}]}, "structure": {"cell": {"a": 3.906, "b": 3.677, "c": 7.076, "beta": 103.56}, "sites": [["Mo", "2e", 0.1672, 0.25, 0.2102], ["O", "2e", 0.2275, 0.25, 0.4517], ["O", "2e", 0.5961, 0.25, 0.1778], ["O", "2e", 0.9438, 0.25, 0.8674]], "relaxed_in": "r²SCAN+rVV10", "starting_structure": "a calculated one from the Materials Project"}, "ground_state": {"method": "r²SCAN+rVV10", "program": "our DFT code", "energy_above_hull_meV_per_atom": 24, "magnetic_order": "none"}, "notes_on_the_results": {"notes": ["VASP then relaxed the perfect cell and nine of the defect's structures in HSE06, on the same lattice but without dispersion forces. The perfect cell's atoms moved by up to 0.05 Å, which gained 0.55 eV, and the defect's structures were given the same moves beforehand. The valence-band top is the perfect cell's highest level, moved by r²SCAN's step from its k-point to the true top. The gap of 3.54 eV is HSE06's by our DFT code on r²SCAN's structure, plus the 0.26 eV by which relaxing widened it at the cell's k-point.", "At a charge of +2 it was run only without spin, between two states that have spin. So a lower state there may have been missed, and the level that skips it isn't settled.", "With r²SCAN+rVV10, VASP also ran the states that are stable or nearly so in a larger supercell, of 144 atoms whose images lie 12.2 Å apart, but at a charge of −2, a carrier that was held in the first cell didn't stay localised there. So they all keep the first cell's energies, of which that state's is less sure than usual.", "As the Fermi level rises through the gap, the defect's charge seems to go from +6 to +5, then +4, then +3, then +1, then −1. (+6/+5) isn't settled, and came out 1.25 eV above the valence-band top and 2.30 eV below the conduction-band bottom. (+5/+4) isn't settled, and came out 1.42 eV above the valence-band top and 2.12 eV below the conduction-band bottom. (+4/+3) isn't settled, and came out 1.51 eV above the valence-band top and 2.04 eV below the conduction-band bottom. (+3/+1) isn't settled, and came out 2.28 eV above the valence-band top and 1.27 eV below the conduction-band bottom. It takes more than one electron at once (negative U), and there the charge +2 lies 0.18 eV higher. (+1/−1) isn't settled, and came out 2.99 eV above the valence-band top and 0.56 eV below the conduction-band bottom. It takes more than one electron at once, but there the charge 0 lies 0.00 eV higher, so near that a negative U isn't shown.", "Counting from the valence-band top, the study from r²SCAN+rVV10's energies, in HSE06's gap of 3.28 eV on r²SCAN's structure, has (+6/+5) at 1.10 eV; (+5/+4) at 1.39 eV; (+4/+3) at 1.49 eV; (+3/+1) at 2.17 eV; (+1/0) at 2.73 eV; (0/−1) at 2.94 eV; (−1/−2) at 3.16 eV. Not all of that study's levels are settled.", "At a charge of +4, it has 5 O at 1.81 to 2.13 Å. At a charge of +3, with one unpaired electron and 73% of the atoms' spin on one Mo, it has 5 O at 1.73 to 2.09 Å. At a charge of +5, with one unpaired electron and 71% of the atoms' spin on two Mo, it has 5 O at 1.76 to 1.95 Å. At a charge of +6, it has 5 O at 1.76 to 2.03 Å. At a charge of +1, with one unpaired electron and 54% of the atoms' spin on one Mo, it has 5 O at 1.85 to 2.06 Å.", "The defect's own relaxation in HSE06 gained 0.20 eV at +6, 0.21 eV at +5, 0.13 eV at +4, 0.28 eV at +3, 0.20 eV at +2, 0.09 eV at +1, 0.10 eV at 0, 0.38 eV at −1 and 0.23 eV at −2.", "The following capture's numbers are only for information, and aren't settled, since its level isn't. At a charge of +4 the defect can capture an electron from the conduction-band bottom, which frees 2.04 eV. The atoms then move, by 2.4 amu^½ Å in mass-weighted distance, and give 0.56 eV to phonons, so the emission peaks at 1.48 eV. Of that relaxation, 0.07 eV is the correction for the cell's size, mostly for the ions' polarisation beyond it. The motion and its forces are only those within the cell. By the forces that set off that motion, the phonons' mean energy is 66 meV, and so the Huang–Rhys factor is 8.4. That makes the band 0.45 eV wide at half its height in the cold, and 0.49 eV at 300 K. The two states' parabolas cross 0.98 eV up, which is the classical barrier to capture without light. Any error in HSE06's gap passes into these energies.", "Where Mo has a partly filled d or f shell, its levels are less sure, since its starting structures and spins are r²SCAN's, and a hybrid too can misplace such a shell. At a charge of −1 the host's own atoms have taken moments in the hybrid, which the runs without spin lack. That can make it far too stable, so these levels and energies can't be trusted. At a charge of +6 the correction for the cell's size is 5.6 eV. It takes the charge as a point, and hasn't been tested here at so high a charge, so what rests on that state is less sure than usual.", "The remaining notes are on the crystal's structure and ground state.", "The crystal lies 24 meV per atom above another structure of this formula, in space group P2_1/c."]}, "run_times": {"this_property": ["Our DFT code, r²SCAN single point, 2 runs (8 atoms): 6 s (90 k-points) and 10 s (384 k-points) on 4 vCPUs (AMD EPYC).", "Our DFT code, r²SCAN single point with band energies, 4 runs (8 atoms): from 7 s (90 k-points, bands at 32 k-points) to 10 s (192 k-points, bands at 4 k-points) on 4 vCPUs (AMD EPYC), summing to 33 s.", "Our DFT code, HSE06 single point with band energies (8 atoms, 90 k-points, bands at 7 k-points): 35 s on 16 vCPUs (AMD EPYC).", "Our DFT code, r²SCAN DFPT Γ-point phonons, permittivity and Born charges with their ground state (8 atoms, 90 k-points, further k-points of its own for the field's response): 23 s on 4 vCPUs (Intel Xeon 6975P-C).", "pydefect, finite-size charge corrections, 69 runs: 1 to 3 s each on 4 vCPUs, summing to 2.5 min.", "Its runs, timed or not, include those on the perfect crystal, and the semilocal search for the defect's structures."]}}